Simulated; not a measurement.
{"formula": "Ca2AgRuO6", "space_group": "R3", "property": "electronic permittivity and Born charges", "method": {"name": "HSE06 perturbation theory, with the ions held, on the structure from r²SCAN, in its magnetic order", "program": "dft", "known_error": "In our tests of HSE06 on 15 magnetic insulators, beside four in which it gave no value or didn't finish, the electronic permittivity was typically 6% from the measured one, and no crystal's mean error was much over 10%, except in two compounds of Eu, whose values were 20 and 51% too high, but no tested crystal had a moment on a 4d or 5d metal."}, "notes": ["The indices and the reflectance, at normal incidence, hold well below the gap and above the vibrations, and the polarisability is by Clausius and Mossotti's relation. A single permittivity is a mean over directions, and the single index and the reflectance follow from the mean electronic permittivity. The principal indices are listed lowest first, and the birefringence is their spread.", "Tensors have x along a and y in the plane of a and b, and a Born tensor is that of the atom at its site's listed position, with a row for each direction of the field. An element's sites are numbered in the structure's order.", "The structure's stability wasn't tested in HSE06.", "The remaining notes are on the crystal's structure and ground state.", "r²SCAN can choose the wrong magnetic order, or give one to a crystal that really has none."], "caution": "Some of these results are doubtful; see the notes after them.", "structure": {"cell": {"a": 5.604, "c": 13.826}, "sites": [["Ag", "3a", 0, 0, 0], ["Ca", "3a", 0, 0, 0.2308], ["Ca", "3a", 0, 0, 0.7328], ["Ru", "3a", 0, 0, 0.5077], ["O", "9b", 0.0356, 0.7497, 0.6], ["O", "9b", 0.0769, 0.3458, 0.1086]], "relaxed_in": "r²SCAN", "starting_structure": "a calculated one from the Alexandria database"}, "values": {"electronic_permittivity": 17.2, "refractive_index": 4.15, "principal_refractive_indices": [4.011, 4.212, 4.212], "birefringence": 0.201, "reflectance_below_the_gap": 0.374, "electronic_polarisability_Å3_per_formula_unit": 25.2, "electronic_permittivity_tensor": [[17.7, 0, 0], [0, 17.7, 0], [0, 0, 16.1]], "born_charges_e": [{"site": "Ag", "mean": 3.9, "tensor": [[3.65, 0.32, 0], [-0.32, 3.65, 0], [0, 0, 4.4]]}, {"site": "Ca1", "mean": 2.41, "tensor": [[2.46, 1.09, 0], [-1.09, 2.46, 0], [0, 0, 2.3]]}, {"site": "Ca2", "mean": 2.41, "tensor": [[2.63, -0.88, 0], [0.88, 2.63, 0], [0, 0, 1.96]]}, {"site": "Ru", "mean": 7.58, "tensor": [[7.56, -7.38, 0], [7.38, 7.56, 0], [0, 0, 7.63]]}, {"site": "O1", "mean": -1.88, "tensor": [[-0.77, 1.21, -1.11], [-0.64, -2.42, 0.47], [-0.13, 0.86, -2.44]]}, {"site": "O2", "mean": -3.56, "tensor": [[-1.21, 0.58, 0.05], [-2.15, -6.46, -2.88], [-1.41, -3.07, -2.99]]}]}, "ground_state": {"method": "r²SCAN", "program": "dft", "energy_above_hull_meV_per_atom": 80, "magnetic_order": "ferrimagnetic"}, "notes_on_the_results": {"notes": ["Where the gap without exact exchange is narrow or closed, as it is here, HSE06's electronic permittivity can be far off.", "In HSE06, a Born tensor on Ru differs from its transpose by over 8 e, as in very few of our runs. So the electrons may be near an instability, and these values far off.", "The remaining notes are on the crystal's structure and ground state.", "Without a U, the gap in r²SCAN of a compound with moments on an open d shell can be several times too narrow.", "The ground state leaves out spin–orbit coupling, which is strong on Ru, and can change or remove the moments, and with them the order and any gap."]}, "run_times": {"this_property": ["HSE06 single point (10 atoms, 4×4×4 k-mesh, spin-polarised): 30 s on 16 vCPUs (Intel Xeon).", "HSE06 DFPT permittivity and Born charges with their ground state (10 atoms, 4×4×4 k-mesh, further k-points of its own for the field's response, spin-polarised): 8.0 min on 32 vCPUs (Intel Xeon).", "Together these used 4.4 vCPU-hours."]}}